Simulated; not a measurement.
{"material": "amorphous SiO₂/largely crystalline HfO₂ with an oxide layer of 75% Ge and 25% Al", "family": "dipole layers between amorphous silica and largely crystalline hafnia", "design": {"dopant": "Ge", "codopant": "Al", "share": 25}, "added_cations_1e14_per_cm2": {"Al": 1.81, "Ge": 5.44}, "method": "Learned potentials made this structure. NEP89 quenched the two films, and PET-MAD relaxed them, and then, with every mass set to 25 u, melted the middle of the stack at 5000 K, held it at 3200 K for 4.5 ps, cooled it to 1400 K in 9 ps and then to 100 K, and relaxed it. r²SCAN at 500 eV (PAW, Γ point, dipole correction) then relaxed it for up to 12 steps, towards 0.12 eV/Å. Atoms tagged 0 stayed where the potentials put them, and those tagged 2 moved as one body. The undoped stacks' and crystalline oxides' values were calculated beforehand in the DFT code, with the same PAW files. A threshold shift is the vacuum step of a blank, which is the same stack with a layer of HfO₂, less this stack's.", "check_against_measurements": "This method missed its check: for six elements, differences between mean shifts were 0.32 V off, where 0.25 was allowed and predicting no change gives 0.44. That supports a large change's direction, and not its size. The other quantities are unchecked. Measured with Al alone, in other stacks: +40 mV for each 10¹⁴/cm² (Suarez-Segovia et al., IEEE Electron Device Letters), and +0.12 V for 0.56 nm of its oxide (Zheng et al., IEEE Transactions on Electron Devices, 2022). No measured shift was compared for Ge.", "limits": "There is no silicon channel, gate metal or fixed charge, and the layer was put at the interface by hand. The potentials have no explicit long-range electrostatics. PET-MAD's energies favour large dipoles more than r²SCAN's do, so it probably exaggerates differences between layers. The slab's free faces can set its gap. The melt's height is fixed by an assumed volume for each oxide, which the added thickness mostly repeats.", "note": "This is one small glass. Its step scatters from glass to glass by 0.6 to 1.2 V, depending on the layer, so only the mean of many is a prediction. A state's shares are as the DFT code divides it among the atoms, and another division would give other shares.", "zero_of_the_shifts": "The blank only adds HfO₂ to HfO₂, which should shift nothing, yet its vacuum step lies 0.26 ± 0.05 V from that of the stack with no layer, for an unknown cause. So the zero of these shifts is unsure by about that much, and those from the blank were mostly more negative than the measured ones.", "threshold_shift_of_all_cells_V": {"mean": 0.017, "standard_error": 0.077, "cells": 126, "mean_from_the_stack_with_no_layer": 0.277}, "r2SCAN": {"vacuum_step_hafnia_less_silica_eV": -1.74, "slab_gap_eV": 3.759, "highest_filled_state_shares": {"O": 0.95, "Si": 0.0, "Hf": 0.03, "Ge": 0.02, "Al": 0.0}, "lowest_empty_state_shares": {"O": 0.49, "Si": 0.0, "Hf": 0.3, "Ge": 0.21, "Al": 0.0}, "threshold_shift_V": 0.22, "largest_force_left_eV_per_angstrom": 0.109, "dopants": {"Al": {"effective_coordination_number": 4.39, "oxygen_bond_angstrom": 1.794, "share_of_its_oxygens_on_Si": 0.22, "share_of_its_oxygens_on_Hf": 0.56}, "Ge": {"effective_coordination_number": 4.13, "oxygen_bond_angstrom": 1.781, "share_of_its_oxygens_on_Si": 0.4, "share_of_its_oxygens_on_Hf": 0.6}}, "Si_O_Si_bridges": 40, "oxygens_on_one_Si": 16, "O_O_bonds": 0}, "structure_from_the_learned_potentials": {"cell_angstrom": [10.5, 10.5, 29.0], "elements": "O Si O Si O O O Si O O Si Si O O Si Si O Si O Si O O O O O O Si O O Si Si O Si O O O O O O O O O Si O Si Si Si Si O O O O O O O O Si Si O O O O Si Si O O Si O O O O Si O O Hf O Hf O O O O O O O Hf Hf O Hf O O O O O O O O O O O Hf O Hf O O O Hf Hf O Hf O Hf O O O O Hf O O O O O Hf Hf Hf O Hf O Hf O O O O O Hf Hf O Hf Hf Hf O Hf O Hf O Ge O O O O Ge O Al O O O Ge Al Ge O O O O O O Ge O Ge", "tags": "10011010111001110001011000111001110010000001100101111000100010110011111012112111111111122212211122222221211122212221212122211111222121122221112211111111111111111111111", "positions_angstrom": [[8.897, 9.571, 14.391], [8.084, 5.656, 6.577], [2.458, 1.23, 7.773], [0.382, 1.528, 11.912], [4.034, 9.009, 10.726], [4.621, 7.228, 5.482], [2.408, 3.174, 9.808], [8.967, 0.831, 7.161], [6.916, 6.33, 14.409], [6.623, 8.884, 10.804], [2.778, 3.315, 11.366], [7.81, 8.662, 6.779], [7.625, 8.585, 8.412], [8.275, 6.951, 10.414], [5.389, 9.813, 10.354], [7.929, 8.455, 9.987], [8.011, 5.58, 8.206], [2.859, 3.557, 5.744], [8.404, 7.239, 6.25], [9.57, 4.401, 14.415], [5.014, 1.647, 7.22], [0.659, 4.216, 13.983], [9.608, 2.323, 11.339], [6.356, 9.006, 6.147], [0.539, 3.223, 7.942], [4.599, 8.04, 7.946], [5.691, 2.266, 11.051], [8.973, 4.544, 10.416], [8.172, 7.783, 16.263], [5.016, 5.669, 5.896], [3.93, 6.607, 8.372], [9.19, 9.362, 10.398], [1.265, 7.384, 9.236], [4.295, 6.276, 9.906], [9.648, 1.973, 6.213], [4.716, 5.544, 7.474], [0.678, 0.36, 10.844], [10.43, 6.488, 8.93], [6.643, 5.344, 5.812], [5.637, 10.237, 8.735], [2.336, 6.854, 8.13], [2.965, 3.714, 7.356], [6.07, 1.26, 8.367], [7.034, 2.945, 11.639], [7.962, 6.33, 15.603], [10.417, 3.417, 6.423], [4.815, 8.59, 6.416], [2.032, 8.373, 14.608], [9.85, 0.458, 8.456], [1.489, 7.033, 13.76], [10.471, 1.309, 13.498], [1.782, 2.292, 12.088], [1.891, 7.24, 10.749], [3.967, 4.629, 5.149], [7.546, 1.38, 7.72], [0.984, 8.976, 9.021], [7.765, 9.244, 15.526], [3.644, 0.997, 6.631], [3.87, 9.921, 6.201], [9.304, 4.615, 6.192], [4.348, 3.006, 11.568], [1.226, 3.705, 5.44], [8.985, 5.855, 9.47], [8.551, 3.513, 11.593], [8.76, 9.914, 6.374], [3.258, 1.998, 5.384], [10.442, 10.052, 9.647], [5.482, 0.667, 11.27], [5.879, 2.414, 9.46], [8.728, 4.156, 13.076], [1.203, 9.479, 13.729], [2.073, 2.758, 8.308], [7.559, 5.144, 16.721], [3.163, 9.129, 22.029], [8.847, 3.908, 17.982], [8.512, 7.809, 20.196], [1.411, 8.015, 22.314], [1.433, 7.731, 20.065], [10.48, 10.138, 18.763], [3.174, 7.702, 18.167], [5.648, 5.257, 18.866], [10.466, 5.039, 18.102], [5.31, 3.836, 14.015], [2.442, 4.787, 11.996], [1.547, 3.665, 18.703], [3.058, 6.411, 19.716], [2.931, 2.174, 18.502], [10.162, 0.102, 23.417], [8.41, 4.2, 23.843], [4.909, 4.199, 23.851], [1.493, 8.469, 16.141], [8.413, 1.394, 23.792], [1.414, 9.454, 23.841], [4.84, 7.56, 20.212], [4.95, 5.668, 16.308], [1.415, 5.184, 20.138], [10.161, 9.129, 22.028], [8.41, 9.451, 23.843], [4.911, 6.642, 23.794], [3.163, 5.349, 23.419], [10.158, 1.352, 21.833], [3.163, 0.098, 23.42], [1.408, 6.643, 23.786], [4.877, 2.539, 20.258], [1.407, 1.395, 23.79], [10.018, 1.292, 19.74], [10.204, 6.364, 19.672], [2.854, 10.074, 19.229], [6.662, 0.1, 23.42], [3.164, 3.88, 22.028], [8.41, 2.764, 22.317], [8.473, 2.706, 20.114], [6.657, 3.88, 22.03], [3.163, 1.352, 21.837], [4.912, 9.45, 23.847], [0.997, 2.458, 15.362], [6.656, 6.603, 21.838], [2.81, 2.324, 14.613], [6.659, 9.131, 22.027], [1.17, 2.407, 20.29], [10.161, 6.602, 21.833], [8.41, 8.015, 22.317], [6.66, 5.348, 23.421], [1.437, 8.838, 18.128], [3.078, 5.028, 18.249], [8.58, 9.096, 18.407], [4.605, 3.273, 16.562], [4.694, 9.055, 18.49], [1.414, 4.201, 23.843], [3.163, 6.603, 21.836], [4.915, 1.393, 23.796], [1.796, 3.71, 16.618], [8.413, 6.64, 23.787], [5.066, 5.774, 14.19], [6.749, 6.655, 19.742], [10.162, 3.878, 22.028], [4.911, 8.012, 22.318], [1.413, 2.764, 22.316], [10.162, 5.349, 23.416], [4.259, 6.701, 12.613], [6.675, 1.726, 19.652], [8.103, 0.236, 19.538], [4.91, 2.762, 22.32], [6.66, 1.354, 21.836], [4.532, 2.498, 14.866], [8.356, 5.354, 19.415], [10.256, 2.472, 18.128], [5.221, 0.267, 19.485], [4.523, 9.839, 16.797], [3.598, 1.183, 19.737], [6.636, 8.236, 18.465], [4.821, 9.81, 15.092], [6.88, 3.015, 17.992], [9.503, 3.348, 15.644], [0.462, 0.644, 15.969], [1.925, 5.391, 13.55], [3.325, 4.673, 16.533], [5.879, 4.44, 17.323], [6.364, 9.065, 14.834], [9.39, 5.885, 14.991], [3.094, 5.253, 14.834], [10.168, 7.738, 18.172], [3.603, 8.673, 14.468], [5.195, 0.966, 14.588], [3.627, 7.333, 11.134], [7.995, 10.18, 16.818], [10.437, 10.329, 14.522]]}, "structure_after_r2SCAN": {"cell_angstrom": [10.5, 10.5, 29.0], "elements": "O Si O Si O O O Si O O Si Si O O Si Si O Si O Si O O O O O O Si O O Si Si O Si O O O O O O O O O Si O Si Si Si Si O O O O O O O O Si Si O O O O Si Si O O Si O O O O Si O O Hf O Hf O O O O O O O Hf Hf O Hf O O O O O O O O O O O Hf O Hf O O O Hf Hf O Hf O Hf O O O O Hf O O O O O Hf Hf Hf O Hf O Hf O O O O O Hf Hf O Hf Hf Hf O Hf O Hf O Ge O O O O Ge O Al O O O Ge Al Ge O O O O O O Ge O Ge", "tags": "10011010111001110001011000111001110010000001100101111000100010110011111012112111111111122212211122222221211122212221212122211111222121122221112211111111111111111111111", "positions_angstrom": [[9.334, 9.39, 14.442], [8.084, 5.656, 6.577], [2.458, 1.23, 7.773], [0.454, 1.507, 11.926], [4.03, 9.02, 10.726], [4.621, 7.228, 5.482], [2.429, 3.167, 9.805], [8.967, 0.831, 7.161], [6.954, 6.427, 14.394], [6.615, 8.863, 10.797], [2.822, 3.309, 11.36], [7.81, 8.662, 6.779], [7.625, 8.585, 8.412], [8.282, 6.943, 10.417], [5.394, 9.812, 10.352], [7.929, 8.446, 9.986], [8.011, 5.58, 8.206], [2.859, 3.557, 5.744], [8.404, 7.239, 6.25], [9.636, 4.432, 14.391], [5.014, 1.647, 7.22], [0.725, 4.275, 13.962], [9.688, 2.34, 11.394], [6.356, 9.006, 6.147], [0.539, 3.223, 7.942], [4.599, 8.04, 7.946], [5.728, 2.258, 11.054], [8.987, 4.529, 10.409], [8.241, 7.794, 16.264], [5.016, 5.669, 5.896], [3.93, 6.607, 8.372], [9.185, 9.363, 10.396], [1.261, 7.385, 9.23], [4.302, 6.284, 9.901], [9.648, 1.973, 6.213], [4.716, 5.544, 7.474], [0.693, 0.348, 10.836], [10.43, 6.488, 8.93], [6.643, 5.344, 5.812], [5.637, 10.237, 8.735], [2.336, 6.854, 8.13], [2.965, 3.714, 7.356], [6.07, 1.26, 8.367], [7.092, 2.897, 11.644], [8.015, 6.362, 15.572], [10.417, 3.417, 6.423], [4.815, 8.59, 6.416], [2.328, 8.362, 14.642], [9.85, 0.458, 8.456], [1.637, 7.104, 13.768], [10.593, 1.238, 13.513], [1.861, 2.254, 12.08], [1.883, 7.237, 10.742], [3.967, 4.629, 5.149], [7.546, 1.38, 7.72], [0.984, 8.976, 9.021], [8.07, 9.266, 15.47], [3.644, 0.997, 6.631], [3.87, 9.921, 6.201], [9.304, 4.615, 6.192], [4.395, 3.018, 11.568], [1.226, 3.705, 5.44], [8.988, 5.849, 9.47], [8.595, 3.503, 11.601], [8.76, 9.914, 6.374], [3.258, 1.998, 5.384], [10.44, 10.048, 9.645], [5.502, 0.662, 11.268], [5.896, 2.413, 9.462], [8.766, 4.17, 13.075], [1.678, 9.598, 13.78], [2.073, 2.758, 8.308], [7.628, 5.164, 16.677], [3.266, 9.154, 22.028], [8.938, 3.949, 17.958], [8.637, 7.839, 20.197], [1.513, 8.04, 22.314], [1.543, 7.779, 20.056], [10.599, 10.17, 18.817], [3.3, 7.757, 18.167], [5.75, 5.324, 18.849], [10.556, 5.077, 18.103], [5.378, 3.945, 14.015], [2.46, 4.775, 11.978], [1.64, 3.713, 18.708], [3.175, 6.458, 19.705], [3.035, 2.224, 18.497], [10.264, 0.126, 23.417], [8.513, 4.224, 23.843], [5.012, 4.224, 23.85], [1.69, 8.522, 16.132], [8.515, 1.418, 23.792], [1.516, 9.478, 23.841], [4.95, 7.602, 20.214], [5.019, 5.718, 16.314], [1.521, 5.238, 20.137], [10.263, 9.154, 22.028], [8.512, 9.476, 23.843], [5.013, 6.667, 23.793], [3.265, 5.374, 23.419], [10.261, 1.377, 21.832], [3.266, 0.123, 23.42], [1.511, 6.668, 23.786], [4.978, 2.588, 20.258], [1.51, 1.42, 23.789], [10.112, 1.344, 19.734], [10.311, 6.41, 19.661], [2.977, 10.123, 19.186], [6.764, 0.124, 23.419], [3.266, 3.904, 22.028], [8.512, 2.788, 22.317], [8.565, 2.749, 20.128], [6.76, 3.905, 22.029], [3.265, 1.377, 21.837], [5.014, 9.475, 23.846], [1.098, 2.519, 15.36], [6.758, 6.628, 21.837], [2.892, 2.476, 14.562], [6.761, 9.156, 22.027], [1.264, 2.45, 20.286], [10.263, 6.626, 21.833], [8.512, 8.039, 22.317], [6.762, 5.373, 23.421], [1.556, 8.894, 18.139], [3.181, 5.065, 18.25], [8.705, 9.142, 18.403], [4.693, 3.311, 16.541], [4.837, 9.09, 18.493], [1.516, 4.226, 23.843], [3.265, 6.627, 21.835], [5.017, 1.418, 23.795], [1.878, 3.756, 16.63], [8.515, 6.665, 23.787], [5.099, 5.887, 14.205], [6.864, 6.691, 19.745], [10.265, 3.902, 22.028], [5.014, 8.037, 22.318], [1.515, 2.788, 22.315], [10.265, 5.374, 23.416], [4.216, 6.688, 12.588], [6.777, 1.782, 19.659], [8.193, 0.296, 19.486], [5.013, 2.787, 22.32], [6.762, 1.379, 21.835], [4.613, 2.574, 14.825], [8.455, 5.402, 19.393], [10.342, 2.51, 18.12], [5.324, 0.311, 19.497], [4.863, 9.846, 16.782], [3.708, 1.229, 19.726], [6.771, 8.279, 18.484], [5.101, 9.824, 15.069], [6.966, 3.066, 17.996], [9.592, 3.379, 15.626], [0.733, 0.673, 15.993], [2.014, 5.439, 13.528], [3.408, 4.714, 16.53], [5.962, 4.486, 17.307], [6.704, 9.275, 14.693], [9.437, 5.916, 14.955], [3.148, 5.301, 14.846], [10.293, 7.783, 18.148], [3.942, 8.493, 14.596], [5.213, 1.014, 14.542], [3.617, 7.343, 11.112], [8.314, 10.208, 16.757], [10.796, 10.285, 14.557]]}, "run_times": ["melt and quench of 2 cells with the learned potential PET-MAD, 64 runs (167 atoms): 1,915 to 5,042 s each on 4 vCPUs (AMD EPYC, Intel Xeon).", "r²SCAN relaxation, 128 runs (167 atoms): 102 to 1,306 s each on 16 vCPUs (AMD EPYC, Intel Xeon).", "HSE06 single point, 4 runs (167 atoms): 376 to 426 s each on 16 vCPUs (AMD EPYC)."]}